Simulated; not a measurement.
{"formula": "HfZrCTe", "space_group": "P-3m1", "property": "plasma frequency and Fermi velocity", "method": {"name": "r²SCAN", "program": "The DFT code and BoltzTraP2 26.3.1", "known_error": "In our tests on 28 metals, its plasma frequencies missed the measured ones by 13% in the median and were mostly too high, most of all in the magnets Fe and FeSn, at 1.7 and 2.6 times the measured."}, "notes": ["BoltzTraP2 interpolated the bands from 3366 irreducible k-points. The sums over the Fermi surface are at 300 K, without spin–orbit coupling. The plasma frequency is Drude's, unscreened. All electrons are taken to have one mean free path λ, which isn't calculated. Correlations that make electrons heavier are left out."], "values": {"plasma_frequency_eV": 3.36, "rms_fermi_velocity_1e5_m_per_s": 6.4, "resistivity_times_mean_free_path_1e-16_ohm_m2": 28.7, "lowest_plasma_frequency_eV": 2.95, "highest_plasma_frequency_eV": 3.55, "resistivity_times_mean_free_path_along_best_axis_1e-16_ohm_m2": 25.1, "resistivity_times_mean_free_path_along_worst_axis_1e-16_ohm_m2": 40.1}, "structure": {"cell": {"a": 3.54, "c": 13.191}, "sites": [["Hf", "2d", "1/3", "2/3", 0.0869], ["Zr", "2d", "1/3", "2/3", 0.4109], ["C", "1a", 0, 0, 0], ["C", "1b", 0, 0, 0.5], ["Te", "2d", "1/3", "2/3", 0.7532]], "relaxed_in": "r²SCAN", "starting_structure": "a calculated one from the Open Quantum Materials Database"}, "ground_state": {"method": "r²SCAN", "program": "dft", "energy_above_hull_meV_per_atom": 67, "magnetic_order": "none"}, "notes_on_the_results": {"notes": ["The plasma frequency is 3.55 eV in the ab plane and 2.95 along c, with a root mean square of 3.36. On their own k-mesh, these sums have 0.19 states per eV and atom at the Fermi level.", "The resistivity times λ is 25.1 × 10⁻¹⁶ Ω m² in the ab plane and 40.1 along c, with a harmonic mean of 28.7."]}, "run_times": {"this_property": ["r²SCAN single point with band energies (8 atoms, 363 k-points, bands at 77 k-points): 23 s on 4 vCPUs (Intel Xeon).", "r²SCAN single point with band energies, 9 runs (8 atoms, 363 k-points): from 12 s (bands at 180 k-points) to 51 s (bands at 1,192 k-points) on 16 vCPUs (Intel Xeon), summing to 3.8 min.", "BoltzTraP2, band interpolation and Boltzmann transport, 4 runs (8 atoms): from 5 s (7 bands, 180 irreducible k-points) to 17 s (9 bands, 1,192 irreducible k-points) on 4 vCPUs (AMD EPYC), summing to 34 s.", "BoltzTraP2, band interpolation and Boltzmann transport (8 atoms, 9 bands, 3,366 irreducible k-points): 42 s on 32 vCPUs (AMD EPYC).", "Together these used 87 vCPU-minutes."]}}